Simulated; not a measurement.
{"formula": "PN4H8I", "space_group": "P4/nbm", "property": "band gap", "method": {"name": "HSE06, without phonons or spin–orbit coupling, but for the values that name the coupling", "program": "dft", "known_error": "In our tests on crystals of molecules or rare-gas atoms, HSE06's gap was 2 to 4.6 eV narrower than our G₀W₀'s and 3.8 narrower than one measured band gap, though 0.3 above one edge of absorption."}, "notes": ["The change that spin–orbit coupling makes to the gap is from HSE06 made self-consistent with it."], "structure": {"origin_choice": 2, "cell": {"a": 8.508, "c": 4.63}, "sites": [["P", "2c", 0.75, 0.25, 0], ["N", "8m", 0.1298, 0.8702, 0.1581], ["H", "16n", 0.0259, 0.6684, 0.7615], ["I", "2b", 0.25, 0.25, 0.5]], "relaxed_in": "r²SCAN+rVV10", "starting_structure": "a measured one from the Crystallography Open Database"}, "values": {"band_gap_eV": 5.21, "gap_type": "direct", "valence_top_at": "Γ", "conduction_bottom_at": "Γ", "least_direct_gap_eV": 5.21, "band_gap_with_spin_orbit_eV": 5.07, "least_direct_gap_with_spin_orbit_eV": 5.07}, "ground_state": {"method": "r²SCAN+rVV10", "program": "dft", "energy_above_hull_meV_per_atom": 11, "band_gap_eV": 4.51, "band_gap_with_spin_orbit_eV": 4.38, "magnetic_order": "none"}, "run_times": {"this_property": ["HSE06 single point, 2 runs (28 atoms): 9 s (12 k-points) and 11 s (16 k-points) on 16 vCPUs (AMD EPYC).", "HSE06+SOC single point (28 atoms, 12 k-points): 44 s on 16 vCPUs (AMD EPYC).", "Together these used 17 vCPU-minutes."]}}